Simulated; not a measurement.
{"formula": "RbGdZnS3", "space_group": "Cmcm", "property": "Bader charges", "method": {"name": "r²SCAN+rVV10, with Bader's analysis of the density", "program": "our DFT code", "known_error": "In our tests on over 100 crystals, our DFT code's and VASP's mean charges of an element differed by 0.01 e in the median, and by about 0.3 e at most, in perchlorates, where our DFT code's match a calculation with all the electrons."}, "notes": ["A Bader charge is not an oxidation state: in a salt it's usually smaller, and in an alloy it also counts how the atoms share the space.", "Our own script averages the atoms' charges, and gives any maximum of the density on a bond between two like atoms of a non-metal or metalloid to those atoms.", "The remaining notes are on the crystal's structure and ground state.", "The gap in r²SCAN+rVV10 is typically 20 to 30% too narrow, by our tests.", "r²SCAN+rVV10 can choose the wrong magnetic order, or give one to a crystal that really has none."], "structure": {"cell": {"a": 4.007, "b": 14.465, "c": 10.604}, "sites": [["Rb", "4c", 0, 0.2593, 0.25], ["Gd", "4a", 0, 0, 0], ["Zn", "4c", 0, 0.5402, 0.25], ["S", "4c", 0, 0.9439, 0.25], ["S", "8f", 0, 0.3774, 0.5647]], "relaxed_in": "r²SCAN+rVV10", "starting_structure": "a calculated one from the Alexandria database"}, "values": {"mean_charges_e": {"Rb": 0.83, "Gd": 1.93, "Zn": 0.85, "S": -1.2}, "mean_basin_volumes_Å3": {"Rb": 27.6, "Gd": 16.3, "Zn": 13.0, "S": 32.3}}, "ground_state": {"method": "r²SCAN+rVV10", "program": "our DFT code", "energy_above_hull_meV_per_atom": 10, "magnetic_order": "antiferromagnetic"}, "run_times": {"this_property": ["Our DFT code, r²SCAN+rVV10 single point with Bader charges (24 atoms, 72 k-points, spin-polarised): 71 s on 16 vCPUs (Intel Xeon)."]}}